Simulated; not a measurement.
{"material": "amorphous La₅₆Hf₃₈Ti₆ oxide", "family": "amorphous high-κ oxides", "design": {"base": "La", "second": "Ti", "second_percent": 6, "third": "Hf", "third_percent": 38, "fourth": null, "fourth_percent": 0, "nitrogen": 0}, "nominal_atomic_percent": {"Hf": 13.97, "La": 20.59, "O": 63.24, "Ti": 2.21}, "method": "The learned potential PET-MAD-S 1.6 cooled 6 melts of about 99 atoms (starting temperature 4400 to 4500 K) at 96 to 99 K/ps, with its pressure corrected to DFT's, to 45% of their starting temperature, and then to 300 K in a few ps. r²SCAN+rVV10 then relaxed each glass's atoms and volume at 0 K. Springs kept the hot anions from pairing. So fast a quench leaves more disorder than a real glass has, and the composition may really crystallise or unmix. VASP then calculated the cells in r²SCAN+rVV10 at one k-point, without spin. A cell counts as relaxed if no force is over 0.15 eV/Å. A learned potential proposes how the ions follow a strain or a field, and directions in which it slides are pinned. That can leave one cell's modulus a fifth too high. The moduli are Voigt's averages, an upper bound. Neighbours are counted within 1.32 times the cation's usual distance to its three nearest anions, and their means are over the cations. The mean bond length averages each kind of bond's median. The formation energy is from the elements' crystals and molecules, whose runs had their own cutoff and k-meshes, with no correction. The electrons' responses are plain r²SCAN's. The spectrum is of independent electrons on a finer mesh, with the empty bands raised by HSE06's shift. Tauc's line is fitted where α is 30,000 to 200,000 per cm, and no gap is given where it ends well below the cells' lowest transitions. The index is at 633 nm, from ε∞ in a finite field, with that spectrum's dispersion.", "check_against_measurements": {"summary": "Against measurements on dense films and bulk glasses of oxides and oxynitrides, this method's mean error, and its root-mean-square error in a change, were: density 1% low and 5% (45 cases); Young's modulus 18% low and 21% (29 cases); index 1% high and 3% (34 cases); dielectric constant κ 3% low and 37% (76 cases); Tauc gap 13% low and 23% (31 cases, and 1 with no value). Over amorphous materials of all sorts, they were 1% high and 2% for 50 bond lengths, and 1% high and 13% for 53 coordination numbers. No formation energy or thermal conductivity was compared.", "properties": {"density": {"bar": "met", "least_change_taken_as_resolved": "12%"}, "Young's modulus": {"bar": "missed, with an error in a change of 21% (23% among films), against a bar of 11% and 64% for predicting no change", "least_change_taken_as_resolved": "26%"}, "refractive index": {"bar": "missed, with an error in a change of 4.1% among films, against a bar of 3.5% and 19% for predicting no change", "least_change_taken_as_resolved": "7%"}, "dielectric constant κ": {"bar": "missed, with an error in a change of 37% (45% among films), against a bar of 15% and 90% for predicting no change", "least_change_taken_as_resolved": "57%"}, "Tauc gap": {"bar": "missed, with an error in a change of 23%, against a bar of 9% and 39% for predicting no change", "least_change_taken_as_resolved": "26%"}, "mean bond length": {"bar": "missed, with an error in a change of 2.7% among films, against a bar of 2% and 22% for predicting no change", "least_change_taken_as_resolved": "4%"}, "mean coordination number": {"bar": "missed, with an error in a change of 13% (15% among films), against a bar of 10% and 69% for predicting no change", "least_change_taken_as_resolved": "17%"}}}, "known_limit": "In the comparison with measurements, five of nine films with much La or Zr had a calculated κ of 1.6 to 1.8 times the measured one, though two of LaLuO₃ had a third too little. So a rise in κ that comes from adding either may not be real.", "density_g_per_cm3": {"mean": 7.205, "standard_error": 0.055, "cells": 6}, "youngs_modulus_gpa": {"mean": 94.159, "standard_error": 4.579, "cells": 6}, "refractive_index": {"mean": 2.068, "standard_error": 0.003, "cells": 4}, "static_dielectric_constant": {"mean": 22.11, "standard_error": 0.389, "cells": 4}, "tauc_gap_ev": {"mean": 4.873, "standard_error": 0.112, "cells": 4}, "mean_coordination": {"mean": 6.463, "standard_error": 0.063, "cells": 6}, "mean_bond_length_angstrom": {"mean": 2.318, "standard_error": 0.007, "cells": 6}, "formation_energy_ev_per_atom": {"mean": -3.732, "standard_error": 0.007, "cells": 6}, "reuss_lower_bound_on_youngs_modulus_gpa": 81.818, "neighbours": {"Hf": {"O": {"number": 5.916, "median_distance_angstrom": 2.079}}, "La": {"O": {"number": 7.0, "median_distance_angstrom": 2.487}}, "O": {"Hf": {"number": 1.309, "median_distance_angstrom": 2.079}, "La": {"number": 2.277, "median_distance_angstrom": 2.487}, "Ti": {"number": 0.171, "median_distance_angstrom": 1.885}}, "Ti": {"O": {"number": 4.923, "median_distance_angstrom": 1.885}}}, "spectrum": {"note": "Near and below the gap it includes the defect states that so fast a quench leaves.", "photon_energy_ev": [3.9, 4.4, 4.9, 5.4, 5.9, 6.4, 6.9, 7.4, 7.9], "epsilon_2": [0.0, 0.001, 0.049, 0.289, 0.889, 1.887, 3.409, 4.603, 4.872]}, "notes_on_the_results": {"remarks": ["HSE06's highest filled and lowest empty levels at Γ, which may be a defect's, lie 4.68, 4.92, 4.32, 4.84 eV apart in the cells. It puts the six levels on each side of the gap 1.17 eV further apart, on average, than r²SCAN does.", "Tauc's line is fitted to the cells' mean r²SCAN spectrum of independent electrons, raised by that much, where α is 30,000 to 200,000 cm⁻¹. α first reaches 10,000 cm⁻¹ at 5.05 eV and 100,000 cm⁻¹ at 5.90 eV.", "The cells' own indices are 2.066, 2.062, 2.069, 2.074, and those cells' mean density is 7.141 g/cm³."]}, "run_times": ["melt and quench on the learned potential PET-MAD-S 1.6 (with VASP's single points, to correct its pressure), 6 runs (98 to 103 atoms): 7,054 to 10,967 s each on 4 vCPUs (AMD EPYC).", "r²SCAN+rVV10 relaxation in VASP, 6 runs (98 to 103 atoms): 571 to 2,348 s each on 16 vCPUs (AMD EPYC, Intel Xeon).", "r²SCAN response to a field in VASP, 4 runs (98 atoms): 2,941 to 4,112 s each on 16 vCPUs (AMD EPYC).", "r²SCAN+rVV10 force constants in VASP, 4 runs (98 atoms): 935 to 2,304 s each on 16 vCPUs (AMD EPYC, Intel Xeon).", "r²SCAN+rVV10 elastic constants in VASP, 6 runs (98 to 103 atoms): 1,884 to 4,952 s each on 16 vCPUs (AMD EPYC, Intel Xeon).", "HSE06 levels in VASP, 4 runs (98 atoms): 337 to 644 s each on 16 vCPUs (AMD EPYC, Intel Xeon).", "r²SCAN optical spectrum in VASP, 4 runs (98 atoms): 1,237 to 1,329 s each on 16 vCPUs (AMD EPYC)."]}